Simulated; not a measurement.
{"formula": "WAl12", "space_group": "Im-3", "property": "Bader charges", "method": {"name": "r²SCAN, with Bader's analysis of an all-electron density by linearised augmented plane waves (LAPW), on the structure that was relaxed by PAW", "program": "The DFT code, after a first analysis in the DFT code", "known_error": "LAPW is used since a transition metal here has several Al neighbours, and the boundary between them is sensitive to the density near Al. We give no figure for LAPW's own error, and these values are for one functional, one volume and one k-mesh, and for its default basis."}, "notes": ["A Bader charge is not an oxidation state: in a salt it's usually smaller, and in an alloy it also counts how the atoms share the space.", "Our own script averages the atoms' charges, and gives any maximum of the density on a bond between two like atoms of a non-metal or metalloid to those atoms.", "Electrons between the atoms, as in an electride, count as an atom's unless the density has a maximum there.", "The values leave out spin–orbit coupling."], "structure": {"cell": {"a": 7.539}, "sites": [["W", "2a", 0, 0, 0], ["Al", "24g", 0, 0.1869, 0.3075]], "relaxed_in": "r²SCAN", "starting_structure": "a calculated one from the Materials Project"}, "values": {"mean_charges_e": {"W": -6.07, "Al": 0.51}, "mean_basin_volumes_Å3": {"W": 42.6, "Al": 14.3}}, "ground_state": {"method": "r²SCAN", "program": "dft", "energy_above_hull_meV_per_atom": 17, "magnetic_order": "none"}, "notes_on_the_results": {"notes": ["No other run in this record confirms LAPW's figures."]}, "run_times": {"this_property": ["r²SCAN single point with Bader charges (13 atoms, 8×8×8 k-mesh): 44 s on 4 vCPUs (AMD EPYC).", "r²SCAN all-electron LAPW single point with Bader charges (13 atoms, 8×8×8 k-mesh): 22 s on 16 vCPUs (Intel Xeon).", "Together these used 8.8 vCPU-minutes."]}}